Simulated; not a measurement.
{"defect": "a dangling bond on Ga, backed by three As", "passivant": "Si in place of the Ga", "place": "1.1 Å into the In₀.₅Ga₀.₅As from interface 1, the upper (110) face of In₀.₅Ga₀.₅As under Al₂O₃", "stack": "Al₂O₃ on In₀.₅Ga₀.₅As(110)", "series": ["one dangling bond's passivants (at H110, a dangling bond on Ga, backed by three As) in a stack of Al₂O₃ on In₀.₅Ga₀.₅As(110), by the passivant", "Si in place of the Ga on the dangling bonds in a stack of Al₂O₃ on In₀.₅Ga₀.₅As(110)"], "model": "The clean cell has 262 atoms and is 11.8 × 12.5 Å in the plane. It repeats 18 Å of In₀.₅Ga₀.₅As and 12 Å of amorphous Al₂O₃, with no vacuum. The cell is a periodic stack of 18 Å of In₀.₅Ga₀.₅As(110), at its own r²SCAN lattice in the plane, and 12 Å of amorphous Al₂O₃, of about 3.2 g/cm³. The alloy is ordered, with In and Ga in alternate (110) planes, and Ga in the outer ones. The channel's two faces have 8 Ga–O, 4 As–Al, 2 Ga–H and 2 As–H bonds. The film has just enough oxygen to close every shell. The learned potentials NEP89 and PET-MAD melted the film and cooled it over about 110 ps, with restraints that kept the faces' chosen bonds, the layers and a small dipole, and kept it from crystallising. It was chosen from several such quenches for a clean gap and a weak field in the channel, in r²SCAN. r²SCAN made and undid 12 defects in it, to let it settle, and relaxed its atoms and its period. A real interface has many local structures, and this is only one model. Its faces' As was allowed to bond to the film's metal but not to O, which sets a large dipole. Six As and two Ga atoms there are threefold. In HSE06 the film's bands, and probably its defects' levels with them, lie 1.5 eV lower against the channel than on a cation-terminated (001) face, and the barrier for electrons is 1.2 eV in place of 2.8. Measured barriers are nearer the latter.", "method": "Plane-wave PAW DFT in our DFT code, with waves that fade out about a cutoff of 510 eV and end at 561, the one k-point (¼, ¼, ¼) and 0.01 eV of Gaussian smearing. The meta-GGA r²SCAN and the screened hybrid HSE06 each relaxed all the atoms, at a fixed lattice. The learned potential PET-MAD, which knows no charge, relaxed 9 starts of the bare defect and 14 with the passivant, and proposed their forms. Rough neutral single points, and then the relaxed states' orbitals, suggested which charges could be stable with the Fermi level between about -1.6 and 1.3 eV on HSE06's scale below. No charge past ±4 was tried, nor past ±2 in a cell that differs from the clean one only by an O atom or an added H. r²SCAN relaxed the likeliest forms, and any that were built by rule, with the charge +1, 0 or −1 when bare and +2, +1, 0, −1 or −2 with the passivant. HSE06 relaxed the lowest of them, and further starts. Each charge's lowest state was then solved again with a free spin and a search for lower electronic states. A charge counts only if it stays at the defect, and its periodic images are removed by this study's own solution of Komsa and Pasquarello's model for layered dielectrics. The single points are only of the charges that HSE06 holds. So small a cell can't show a shallow level. A layer's band edges are calculated apart, in the same functional on a k-mesh, and lined up by the potential at its inner atoms. They are the bulk material's, and lack a thin layer's confinement, though a monolayer's are those of the lone sheet. A crystal's have r²SCAN's shift from spin–orbit coupling, which nothing else has, and a glass's lie in the tails of its bands. No energy has vibrations or temperature.", "known_errors": "Against 10 measured activation energies of H₂'s reaction with dangling bonds and of the H's loss, with zero-point terms, HSE06 was 0.35 eV off on average (16% of their size). That missed our marks, but beat predicting no change between like cases. The others' mean misses were: HISS 0.36 eV (17%), r²SCAN 0.39 eV (18%). At the Si and Ge of a channel, its barriers counted from H₂ in the gas were on average 0.33 eV too low (21%), and its energies to free an H atom 0.48 eV too high (18%). Some of the measured barriers count from H₂ dissolved in the oxide, which could move that first error by 0.1 eV (6%) either way. Those are all in Si, SiGe, SiC or SiO₂, and no other material's, passivant's or step's energy was checked. r²SCAN's anharmonic X–H stretches were on average 2.6% from 12 measured ones, some of them on free surfaces. That failed our check, as it did no better between like cases than predicting no change. Against 10 measured levels of dangling bonds at Si and SiC under SiO₂, HSE06 was 0.58 eV off on average (28% of the gap). That failed our check, as it did no better between like cases than predicting no change. On Si its +1/0 levels were on average 0.31 eV too low (28%), and its 0/−1 levels 0.13 eV too high (12%). On SiC those of a C adatom over a second-layer C, which may not be the measured centre, were 2.01 eV too high (62%). Against 46 measured levels of main-group defects in bulk crystals, placed in the middle of such stacks' channels, HSE06 gave a value for 43, and was 0.13 eV off on average (7% of the gap). That missed our marks, but beat predicting no change between like cases. Against 24 measured levels of transition metals placed likewise, HSE06 was 0.18 eV off on average (13% of the gap). That passed our check. Against 9 measured levels in insulators, which are less surely assigned, HSE06 gave a value for 7, and was 0.54 eV off on average (8% of the insulator's calculated gap), mostly too low. That missed our marks, but beat predicting no change between like cases. Against 36 measured valence offsets at insulators, HSE06 was 0.73 eV off on average (36% of their size), mostly too low. That missed our marks, but beat predicting no change between like cases. HSE06's isotropic hyperfine couplings were a median of 22% from 9 measured ones. That missed our marks, but beat predicting no change between like cases. This stack's HSE06 barrier for holes from In₀.₅Ga₀.₅As into amorphous Al₂O₃, as a mean over its interfaces, is 1.04 eV (39%) over one laboratory's measurement. This stack's HSE06 barrier for electrons from the valence edge of In₀.₅Ga₀.₅As into amorphous Al₂O₃, as a mean over its interfaces, is 1.63 eV (48%) under the median of 2 laboratories' measurements. A 4×4 k-mesh moved r²SCAN's formation energies of seven defects by up to 0.03 eV (about 1%) in a stack on Si that is 12 Å wide, and a Si vacancy's by 0.18 eV (about 5%) in one of 11 Å. The search for forms had one round unless the method says two, and it can miss a lower one, above all in a glass. After one round, a harder search put some charge over 0.1 eV lower in r²SCAN in 18 of 70 random defects, by 0.55 eV on average (19% of those formation energies) and up to 1.3. After two, a third round did so in 8 of 50 others, by 0.47 eV on average (23% of those formation energies) and up to 1.0. A state with fewer than two unpaired electrons had our DFT code's light search for lower electronic states, and its standard one lowered none of 180 such states. In 139 defects, VASP's r²SCAN levels on the same structures differed by 0.02 eV on average (0.8% of the first layer's HSE06 gap). In 73 cases drawn at random, a wider search from another seed found a passivated form over 0.1 eV lower in r²SCAN for 21, by up to 3.44 eV (74% of its binding energy). In 69 cases, VASP's r²SCAN binding energy on the same structures differed by 0.03 eV on average (0.5%).", "notes": ["At a level outside the gap of In₀.₅Ga₀.₅As, one of the two charges would in time give its carrier to those bands. It stays at the defect here, since this thin cell's gap is wider or its own atoms hold it."], "conventions": "Edges, levels and orbitals count from each functional's own valence edge of In₀.₅Ga₀.₅As, where that layer comes nearest to the bare defect. A built-in field makes that edge vary with depth, which moves any energy that changes the charge. A binding energy is what it takes to remove the passivant, and a reaction energy is negative where passivation gives energy off. A solid element has its r²SCAN structure, a dense k-mesh, and no spin unless it's Cr, Mn, Fe, Co or Ni. A hybrid's energy for a metal is a doubtful zero, as the program often warned there of an unstable state, and its search lowered Co and Ni by 0.1 to 0.3 eV an atom. An energy at an edge or at mid-gap has the Fermi level there in In₀.₅Ga₀.₅As, and each defect in its lowest held charge. Atoms keep their numbers in the clean stack, added ones follow those, and z runs across the layers. Each near atom is at its periodic image nearest the defect, so a bond may cross the cell's edge. An IAO charge is an atom's charge in our DFT code's intrinsic atomic orbitals.", "band_edges_eV": {"HSE06": {"In₀.₅Ga₀.₅As": {"valence": 0.0, "conduction": 0.52}, "amorphous Al₂O₃": {"valence": -4.1, "conduction": 1.34}}, "HISS": {"In₀.₅Ga₀.₅As": {"valence": 0.0, "conduction": 0.84}, "amorphous Al₂O₃": {"valence": -4.69, "conduction": 1.82}}, "TASK": {"In₀.₅Ga₀.₅As": {"valence": 0.0, "conduction": 0.83}, "amorphous Al₂O₃": {"valence": -3.77, "conduction": 2.35}}, "r²SCAN": {"In₀.₅Ga₀.₅As": {"valence": 0.0, "conduction": 0.19}, "amorphous Al₂O₃": {"valence": -3.48, "conduction": 0.9}}, "G₀W₀ from HSE06, in the bulk crystal, on HSE06's scale, with no like correction to the defect's levels": {"known_error": "G₀W₀'s edges aren't shown to be better than the hybrids'. It has no vertex terms or vibrations, its gap of Si is 1.41 eV, or 26% over the 1.12 measured at room temperature, and a start from r²SCAN made seven crystals' gaps 6 to 15% narrower.", "In₀.₅Ga₀.₅As": {"valence": -0.53, "conduction": 0.14}}}, "reaction_energy_at_mid-gap_eV": {"exchanging atoms with Si and α-Ga": {"HSE06": 1.18, "HISS": 1.26, "r²SCAN": 1.09}}, "effect on the gap of In₀.₅Ga₀.₅As": {"bare, it has the charge +1 across the gap, as a fixed charge or an ionised donor; with the passivant, it has a deep level in the gap": ["HSE06", "HISS", "TASK", "r²SCAN"]}, "lowest_held_charges_as_the_Fermi_level_rises_through_that_gap": {"bare": {"HSE06": ["+1"], "HISS": ["+1"], "TASK": ["+1"], "r²SCAN": ["+1"]}, "passivated": {"HSE06": ["+1", "0"], "HISS": ["+2", "+1", "0"], "TASK": ["+1", "0"], "r²SCAN": ["+1", "0"]}}, "charge_transition_levels_eV": {"bare": {"+1/0, which are never the lowest together in HSE06": {"HSE06": 1.02, "HISS": 1.18, "TASK": 0.91, "r²SCAN": 0.73}, "+1/−1": {"HSE06": 0.93, "HISS": 1.12, "TASK": 0.87, "r²SCAN": 0.68}, "0/−1, which are never the lowest together in HSE06": {"HSE06": 0.83, "HISS": 1.06, "TASK": 0.84, "r²SCAN": 0.64}}, "passivated": {"+2/+1": {"HSE06": -0.01, "HISS": 0.02, "TASK": -0.13, "r²SCAN": -0.22}, "+1/0": {"HSE06": 0.28, "HISS": 0.46, "TASK": 0.24, "r²SCAN": 0.12}}}, "agreement_of_the_functionals": {"all_give_the_reaction_with_the_elements_one_sign": true}, "bare_at_mid-gap_in_HSE06": [{"charge": "+1", "net_spin_moment_mu_B": 0, "atoms": [{"atom": "Ga100", "bonds_angstrom": {"As89": 2.387, "As102": 2.402, "As99": 2.45}, "bond_angles_degrees": [107.7, 118.4, 132.8], "iao_charge": 0.22, "iao_charge_in_the_clean_stack": 0.06}], "largest_move_of_a_host_atom_angstrom": {"within 5 Å": 0.45, "beyond": 0.12}, "included_correction_for_periodic_images_eV": 0.06}], "passivated_in_HSE06": [{"charge": "+2", "net_spin_moment_mu_B": 0, "atoms": [{"atom": "Si263", "bonds_angstrom": {"As102": 2.274, "As89": 2.288, "As99": 2.339}, "bond_angles_degrees": [107.6, 120.5, 130.8], "iao_charge": 0.41}], "new_bonds_angstrom": {"As89–Si263": 2.29, "As99–Si263": 2.34, "As102–Si263": 2.27}, "largest_move_of_a_host_atom_angstrom": {"within 5 Å": 0.28, "beyond": 0.2}, "localised_orbitals": [{"eV": 0.42, "spin": "both", "filling": 0.0, "share_on_the_near_atoms": 0.76, "largest_shares": {"Si263": 0.39, "As102": 0.08}}], "included_correction_for_periodic_images_eV": 0.23}, {"charge": "+1", "net_spin_moment_mu_B": 1, "atoms": [{"atom": "Si263", "bonds_angstrom": {"As89": 2.344, "As102": 2.361, "As99": 2.393}, "bond_angles_degrees": [103.8, 114.1, 125.3], "iao_charge": 0.18}], "new_bonds_angstrom": {"As89–Si263": 2.34, "As99–Si263": 2.39, "As102–Si263": 2.36}, "largest_move_of_a_host_atom_angstrom": {"within 5 Å": 0.17, "beyond": 0.13}, "hirshfeld_spins": {"Si263": 0.47, "As102": 0.07}, "hyperfine_couplings_MHz": [{"atom": "Si263", "isotope": "Si-29", "isotropic": -346.0, "principal_values": [-461.7, -288.7, -287.6]}, {"atom": "In90", "isotope": "In-115", "isotropic": 213.2, "principal_values": [188.9, 190.8, 259.8]}, {"atom": "As102", "isotope": "As-75", "isotropic": 95.7, "principal_values": [65.1, 77.0, 145.0]}, {"atom": "Ga78", "isotope": "Ga-69", "isotropic": 94.1, "principal_values": [85.3, 86.5, 110.5]}], "localised_orbitals": [{"eV": -0.4, "spin": "up", "filling": 1.0, "share_on_the_near_atoms": 0.56, "largest_shares": {"Si263": 0.23, "As102": 0.09, "As89": 0.06, "As99": 0.05}}, {"eV": 0.85, "spin": "down", "filling": 0.0, "share_on_the_near_atoms": 0.71, "largest_shares": {"Si263": 0.34, "As102": 0.07, "As99": 0.05}}], "included_correction_for_periodic_images_eV": 0.06, "near_atoms_angstrom": {"Si263": [-0.09, 0.21, -0.39], "As102": [-1.63, -1.54, 0.0], "As89": [1.46, 0.28, -2.14], "As99": [-1.41, 2.19, -0.17], "O244": [0.08, 1.11, 3.11], "O203": [1.99, -1.06, 2.46], "Al204": [0.71, -2.27, 2.5], "Al153": [-1.02, 2.46, 2.24], "Al172": [-1.26, -0.04, 3.45], "O231": [-2.34, 1.06, 2.67], "Ga101": [-0.46, -3.69, -0.4], "O111": [0.43, -3.5, 1.27], "Al210": [1.73, 0.48, 3.31], "O124": [-0.86, -1.78, 3.27], "In96": [2.9, -1.92, -2.0], "Ga78": [0.02, 0.19, -4.21], "In94": [3.15, 2.37, -1.73]}}, {"charge": "0", "net_spin_moment_mu_B": 0, "atoms": [{"atom": "Si263", "bonds_angstrom": {"As89": 2.42, "As102": 2.429, "As99": 2.485}, "bond_angles_degrees": [99.3, 101.8, 117.5], "iao_charge": -0.01}], "new_bonds_angstrom": {"As89–Si263": 2.42, "As99–Si263": 2.48, "As102–Si263": 2.43}, "largest_move_of_a_host_atom_angstrom": {"within 5 Å": 0.24, "beyond": 0.1}, "localised_orbitals": [{"eV": -0.19, "spin": "both", "filling": 1.0, "share_on_the_near_atoms": 0.58, "largest_shares": {"Si263": 0.25, "As102": 0.11, "As89": 0.06, "In90": 0.05}}], "included_correction_for_periodic_images_eV": 0.0}], "charges_tried_and_not_held_with_the_passivant": {"r²SCAN": {"−1": "the charge or a change of bonds went elsewhere in the stack", "−2": "the charge or a change of bonds went elsewhere in the stack"}}, "run_times": ["r²SCAN relaxation in our DFT code, 6 runs (261 to 262 atoms): 149 to 240 s each on 16 vCPUs (AMD EPYC).", "search of the defect's forms with the learned potential PET-MAD, 2 runs (261 atoms): 197 to 203 s each on 16 vCPUs (AMD EPYC, Intel Xeon).", "r²SCAN single point with a search for lower states in our DFT code, 4 runs (261 to 262 atoms): 116 to 172 s each on 32 vCPUs (AMD EPYC).", "r²SCAN rough single points on the proposed forms in our DFT code, 3 runs (261 atoms): 105 to 167 s each on 16 vCPUs (AMD EPYC, Intel Xeon).", "r²SCAN relaxation in our DFT code, 3 runs (261 atoms): 246 to 325 s each on 32 vCPUs (AMD EPYC).", "HSE06 relaxation in our DFT code, 4 runs (261 to 262 atoms): 23 to 42 s each on one H200.", "HSE06 single point with a search for lower states in our DFT code, 4 runs (261 to 262 atoms): 55 to 63 s each on one H200.", "HISS single point with a search for lower states in our DFT code, 3 runs (261 atoms): 71 to 110 s each on one H200.", "HISS single point with a search for lower states in our DFT code, 4 runs (261 to 262 atoms): 73 to 85 s each on one H100.", "TASK single point with a search for lower states in our DFT code, 4 runs (261 to 262 atoms): 113 to 167 s each on 32 vCPUs (AMD EPYC).", "r²SCAN relaxation in our DFT code, 12 runs (261 atoms): 16 to 46 s each on one H100.", "r²SCAN single point with a search for lower states in our DFT code, 3 runs (261 atoms): 16 to 22 s each on one H100.", "HSE06 relaxation in our DFT code, 3 runs (261 atoms): 25 to 42 s each on one H100.", "HSE06 single point with a search for lower states in our DFT code, 3 runs (261 atoms): 56 to 60 s each on one H100.", "TASK single point with a search for lower states in our DFT code, 3 runs (261 atoms): 16 to 20 s each on one H100."]}